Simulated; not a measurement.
{"formula": "In2GeS", "space_group": "I-42d", "property": "relaxed structure and formation energy", "method": {"name": "r²SCAN+rVV10", "program": "dft", "known_error": "On compounds with a large volume per atom in our tests, it missed measured formation enthalpies by 0.06 eV per atom and volumes by 1.7% on average."}, "notes": ["A learned potential took the relaxation's first steps, and DFT finished it. No distortion of lower symmetry was looked for, except any that an order of spins or orbitals brings, so the crystal may be unstable against one.", "The hull is built from a list of measured and predicted phases of these elements, in the same method. Most of those were relaxed by a learned potential and then loosely by DFT, which in a few left the potential's cell as it was.", "The formation energy is relative to fcc In, diamond Ge and orthorhombic S₈.", "Our list of phases has no other structure of this formula, so none was compared."], "caution": "Some of these results are doubtful; see the notes after them.", "values": {"formation_energy_eV_per_atom": -0.325, "energy_above_hull_meV_per_atom": 33, "cohesive_energy_eV_per_atom": 3.43, "band_gap_eV": 0.4, "gap_is_direct": true, "least_direct_gap_eV": 0.4, "density_g_per_cm3": 5.07, "volume_Å3_per_atom": 27.4, "magnetic_order": "none", "dimensions_of_bonding": 3, "is_polar": false, "nearest_neighbours_Å": {"In–Ge": 2.59, "In–S": 2.64}, "neighbours": {"In": "2 Ge at 2.59 Å and 2 S at 2.64 Å", "Ge": "4 In at 2.59 Å [tetrahedron]", "S": "4 In at 2.64 Å [SIn₄ tetrahedron]"}, "lowest_mixture_of_other_formulas": [{"formula": "In4GeS4", "space_group": "Pa-3", "share_of_atoms": 0.562, "formation_energy_eV_per_atom": -0.637, "structure_is_from": "the Materials Project"}, {"formula": "In", "share_of_atoms": 0.25}, {"formula": "Ge", "share_of_atoms": 0.188}], "energy_above_that_mixture_meV_per_atom": 33}, "structure": {"cell": {"a": 5.978, "c": 12.266}, "sites": [["In", "8d", 0.2424, 0.25, 0.125], ["Ge", "4a", 0, 0, 0], ["S", "4b", 0, 0, 0.5]], "relaxed_in": "r²SCAN+rVV10", "before_relaxation": {"source": "a calculated one from the Alexandria database", "space_group": "I-42d", "cell": {"a": 6.089, "c": 12.452}, "sites": [["In", "8d", 0.2434, 0.25, 0.125], ["Ge", "4a", 0, 0, 0], ["S", "4b", 0, 0, 0.5]]}}, "notes_on_the_results": {"notes": ["With a gap as narrow as this crystal's, r²SCAN+rVV10 can put the wrong valley lowest, as it does in Ge.", "No moments survive from a start with parallel spins.", "The band gap is direct, at Γ.", "In r²SCAN+rVV10, a gap as narrow as this crystal's is often half the real one, or less."]}, "run_times": {"relaxation_and_ground_state": ["The learned potential PET-MAD, first guess at the structure, which DFT may not use (8 atoms): 13 s on 4 vCPUs (AMD EPYC).", "r²SCAN+rVV10 single point, 4 runs (8 atoms): from 5 s (75 k-points, light settings) to 51 s (75 k-points, spin-polarised) on 4 vCPUs, summing to 84 s.", "r²SCAN+rVV10 relaxation (8 atoms, 75 k-points, 4 steps): 78 s on 4 vCPUs (Intel Xeon).", "r²SCAN+rVV10 single point with band energies, 3 runs (8 atoms, 147 k-points): from 21 s (bands at 3 k-points) to 46 s (bands at 70 k-points) on 4 vCPUs, summing to 90 s.", "Together these used 18 vCPU-minutes."]}}